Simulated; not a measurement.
{"formula": "MgCd7O8", "space_group": "P3m1", "property": "point defect", "of": {"defect": "Cd on Mg's site"}, "method": {"name": "r²SCAN supercell at one k-point, searched from several starting structures in PBEsol, relaxed in VASP, given its energies by single points in our DFT code, corrected for its size, and set against HSE06's band edges", "program": "VASP 6.6.1 for the supercells' structures, with our DFT code for their energies, our DFT code for the band edges and the permittivity, and pydefect 0.10.1 for the correction", "known_error": "This sort of defect wasn't checked systematically, but donors' levels deeper than 0.1 eV were 0.4 eV from measured ones on average, and anion vacancies' 0.6 eV; formation energies were 0.5 eV off for Schottky and Frenkel pairs, nearly all in halides, and a like calculation of neutral oxygen vacancies was 0.8 eV off. All those tests but the oxygen vacancies' had VASP's energies for the supercells, and not our DFT code's. The cells weren't relaxed again in our DFT code, which would usually change the energies only slightly."}, "notes": ["Charges from +2 to −2 were calculated, in a supercell of 96 atoms whose images lie 11.2 Å apart. There, at one mean-value k-point, away from Γ, VASP relaxed 17 defect structures with PBEsol, and then, with r²SCAN, the best at each charge that the defect held. A relaxation stops, often at its first step in the second functional, once it is predicted to gain under 4 meV more in the first or 8 meV in the second, and that gain is counted. One that runs out of steps may have up to 50 meV left. The size correction (after Kumagai and Oba) uses a static permittivity of 9.7 to 11.0 by axis, from our DFT code's perturbation theory with r²SCAN. That functional gives this crystal a direct gap of only 0.51 eV, so the permittivity is a rough one, from a coarse k-mesh that avoids the points of high symmetry.", "An electron that might trap itself beside it wasn't sought. Only the nearest neighbours are listed, so longer bonds may be left out.", "The remaining notes are on the crystal's structure and ground state.", "The gap of an oxide of Zn, Cd, In or tetravalent Sn in r²SCAN is often half the real one."], "caution": "Some of these results are doubtful; see the notes after them.", "structure": {"cell": {"a": 7.184, "c": 5.597}, "sites": [["Mg", "1a", 0, 0, 0], ["Cd", "1b", "1/3", "2/3", 0.4919], ["Cd", "3d", 0.5026, 0.4974, 0.9916], ["Cd", "3d", 0.8376, 0.1624, 0.498], ["O", "1a", 0, 0, 0.3512], ["O", "1b", "1/3", "2/3", 0.8873], ["O", "3d", 0.5019, 0.4981, 0.3877], ["O", "3d", 0.8464, 0.1536, 0.8947]], "relaxed_in": "r²SCAN", "starting_structure": "a calculated one, made by putting other elements into a structure from the Materials Project or the Crystallography Open Database and relaxing it with the learned potential PET-OMat"}, "values": {"host_band_gap_eV": 1.46, "stable_charges": [0], "transition_levels": [], "formation_energy_with_fermi_level_at_valence_band_top_eV": {"0": -0.16}, "formation_energy_with_fermi_level_in_mid_gap_eV": -0.16, "growth_for_these_energies": {"favours_the_defect": "most", "chemical_potentials_from_elements_at_0_K_eV": {"Cd": 0.0, "Mg": -3.43}, "in_equilibrium_with": ["the phases into which the crystal would decompose, in its place", "solid CdO from the Materials Project", "solid MgO from the Materials Project"]}}, "ground_state": {"method": "r²SCAN", "program": "our DFT code", "energy_above_hull_meV_per_atom": 89, "magnetic_order": "none"}, "notes_on_the_results": {"notes": ["Its formation energy is below zero at every Fermi level, so either the crystal takes up this defect in bulk, or a competing phase that would limit it isn't listed.", "Aligned by the mean electrostatic potential, HSE06's valence-band top lies 0.67 eV below r²SCAN's, and its conduction-band bottom 0.30 eV above r²SCAN's, whose gap is 0.49 eV with the supercell's settings. Unless it is said below, a deep level stays put while those edges move, so its depth changes by that edge's shift.", "The formation energies and levels are from single points in our DFT code with r²SCAN, at the same k-point, on the structures that VASP relaxed: the perfect cell's and the defect's at charges of +2 and 0. The elements' energies are our DFT code's too, as the chemical potentials are. The structures, the spins and the orbitals that decide which states count are VASP's. So are r²SCAN's own gap and band edges above.", "The defect is neutral at every Fermi level, with no level in the gap.", "At a charge of 0, it has 4 O at 2.20 Å, where Mg had 4 O at 1.97 to 2.00 Å.", "These energies put the crystal 89 meV per atom above its competing phases of other formulas, so it is taken as level with them, which narrows the chemical potentials' range or fixes them.", "With the Fermi level at the valence-band top, the formation energy is 0.91 eV at a charge of +2. By these runs that charge is never stable, and in a larger cell the defect may not keep it.", "O₂ is taken as no richer than at 1000 K and 1 bar, and all else is at 0 K. No growth is in equilibrium with so unstable a crystal. Its own atoms' chemical potentials are on average 0.09 eV higher than those that are used, and one element's may be many times that, which would shift the formation energies, but not the levels."]}, "run_times": {"this_property": ["Our DFT code, r²SCAN single point (16 atoms, 48 k-points): 10 s on 4 vCPUs (Intel Xeon).", "Our DFT code, HSE06 single point (16 atoms, 80 k-points): 66 s on 16 vCPUs (AMD EPYC).", "Our DFT code, r²SCAN single point with band energies (16 atoms, 96 k-points, bands at 4 k-points): 20 s on 4 vCPUs (AMD EPYC).", "Our DFT code, r²SCAN DFPT permittivity and Born charges with their ground state (16 atoms, 36 k-points): 3.5 min on 16 vCPUs (AMD EPYC).", "Our DFT code, r²SCAN DFPT Γ-point phonons with their ground state (16 atoms, 36 k-points): 27 min on 16 vCPUs (AMD EPYC).", "pydefect, finite-size charge corrections, 15 runs: 2 to 3 s each on 4 vCPUs (AMD EPYC), summing to 40 s.", "Our DFT code, r²SCAN single point, 3 runs (96 atoms, 1 k-point): from 66 s to 3.2 min on 4 vCPUs (Intel Xeon), summing to 6.0 min.", "Its runs, timed or not, include those on the perfect crystal, and any on an element, but not those behind its hull of competing phases."]}}